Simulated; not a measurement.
{"formula": "Cu3SbSe4", "space_group": "I-42m", "property": "dilute substitutional solute", "of": {"solute": "Au"}, "method": {"name": "r²SCAN supercell, relaxed in a fixed cell and corrected for its strain", "program": "dft", "known_error": "In pure non-magnetic metals, plain r²SCAN missed 22 measured heats of solution by 0.13 eV on average and up to 0.5, 32 changes of volume by 0.6 Å³ and up to 3.8, with transition metals' the worst, and 18 bindings with a vacancy by 0.07 eV and up to 0.2, and all three heats at saturation were 0.3 to 0.7 eV too high; no compound was checked."}, "notes": ["One atom of Au took the place of one of Sb or Cu or Se in a supercell of 48 atoms that repeats every 10.6 Å, and the atoms were relaxed in the fixed cell. Each of four unlike sites was calculated.", "An element's sites are numbered in the order in which the structure lists them.", "The values leave out spin–orbit coupling.", "The remaining notes are on the crystal's structure and ground state.", "r²SCAN puts Cu's and Ag's filled d levels too high, so such a compound's gap is typically 0.6 to 1.1 eV too narrow, and can close."], "caution": "The crystal's structure or ground state is in some doubt; see the notes after the results.", "structure": {"cell": {"a": 5.665, "c": 11.284}, "sites": [["Cu", "2a", 0, 0, 0], ["Cu", "4d", 0, 0.5, 0.25], ["Sb", "2b", 0, 0, 0.5], ["Se", "8i", 0.2343, 0.2343, 0.1336]], "relaxed_in": "r²SCAN", "starting_structure": "a measured one from the Crystallography Open Database"}, "values": {"replaces": "Sb", "heat_of_solution_from_its_element_eV": 0.3, "chemical_potential_of_the_replaced_atom_for_that_heat_from_its_element_eV": -0.5, "heat_of_solution_at_saturation_eV": 0.42, "change_of_volume_Å3_per_solute_atom": -12.1}, "ground_state": {"method": "r²SCAN", "program": "dft", "energy_above_hull_meV_per_atom": 0, "magnetic_order": "none"}, "notes_on_the_results": {"notes": ["Its heat of solution on Sb is 0.30 eV, counted from fcc Au (space group Fm-3m). That is for the growth of the host that favours the solute most, with a chemical potential, counted from the element at 0 K, of −0.50 eV for Sb, in equilibrium with solid CuSe from our own calculations and solid Sb₂Se₃ from the Materials Project. The heat would be 0.48 eV on Cu1, 0.54 eV on Cu2 and 0.80 eV on Se, in the growth that favours each. So those differences needn't be site preferences. The Au prefers the site of Sb to that of Cu1 by 0.18 eV where the host is grown poorest in Sb or Cu, and the site of Sb to that of Cu1 by 0.08 eV where it is poorest in Se. At saturation the heat on Sb is 0.42 eV, with chemical potentials, counted from the elements at 0 K, of −0.12 eV for Au and −0.50 eV for Sb, in equilibrium with solid CuSe from our own calculations and solid AuSe from the Materials Project. That heat depends on how stable solid CuSe really is, for which only a predicted structure was used. The higher the heat at saturation, the less dissolves.", "With the Au on Sb, relaxing moves the nearest atoms: 4 Se by 0.06 Å inwards. The Au stays on the site, and as nearest neighbours has 4 Se at 2.55 Å. By the cell's stress and the host's bulk modulus, each atom of Au would shrink the crystal by 12.1 Å³, or 54% of a mean atom's volume. For the fixed cell's strain, 0.02 eV has been taken off its energy there. This state has no moments, and no run started with one on the solute.", "On Cu1 the Au would change the volume by +10.4 Å³, and has 4 Se at 2.57 Å. On Cu2 it would change the volume by +10.6 Å³, and has 4 Se at 2.56 Å. On Se it would change the volume by −1.1 Å³, and has 1 Se at 2.55 Å, 1 Sb at 2.65 Å and 3 Cu at 2.72 to 2.75 Å.", "No site between the atoms was calculated. Each cell was relaxed again after the Au had been pushed 0.3 Å off its place, so that no symmetry could hold it. That gained no more than 0.02 eV. A lower form may still have been missed. Zero-point motion and the entropy of vibrations are left out.", "The remaining notes are on the crystal's structure and ground state.", "Learned potentials relaxed some other structures of this formula and put them higher, and DFT didn't calculate them, so one may still be lower."]}, "run_times": {"this_property": ["Choice of a supercell: 3 s on 16 vCPUs (AMD EPYC).", "r²SCAN single point (8 atoms, 900 k-points): 46 s on 16 vCPUs (AMD EPYC).", "r²SCAN single point, 10 runs: from 46 s (8 atoms, 900 k-points) to 4.8 min (48 atoms, 150 k-points) on 16 vCPUs (AMD EPYC), summing to 29 min.", "r²SCAN relaxation in a fixed cell, 12 runs (48 atoms, 3×3×3 k-mesh): from 1.7 min (5 steps) to 4.3 min (12 steps) on 16 vCPUs (AMD EPYC), summing to 27 min.", "Together these used 15 vCPU-hours.", "Its runs, timed or not, include those on the perfect crystal, but not any shared ones behind its elements' energies and its competing phases."]}}